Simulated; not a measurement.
{"formula": "Sn2O(SO4)", "space_group": "P-42_1c", "property": "point defect", "of": {"defect": "F on O's site", "site": ["O", "8e", 0.1521, 0.321, 0.438]}, "method": {"name": "r²SCAN supercell at one k-point, searched from several starting structures in PBEsol, corrected for its size, and set against HSE06's band edges", "program": "VASP 6.6.1, with our DFT code for the band edges and the permittivity, and pydefect 0.10.1 for the correction"}, "notes": ["The remaining notes are on the crystal's structure and ground state.", "The gap in r²SCAN is typically 20 to 30% too narrow, by our tests."], "caution": "Some of these results are doubtful; see the notes after them.", "values": {"host_band_gap_eV": 4.59, "stable_charges": [1, -1], "transition_levels": [{"charges": "+1/-1", "above_valence_band_eV": 1.68, "below_conduction_band_eV": 2.91}], "formation_energy_with_fermi_level_at_valence_band_top_eV": {"+1": -0.53, "-1": 2.83}, "formation_energy_with_fermi_level_in_mid_gap_eV": 0.53, "growth_for_these_energies": {"favours_the_defect": "most", "chemical_potentials_from_elements_at_0_K_eV": {"F": -2.77, "O": -1.72}, "in_equilibrium_with": ["the phases into which the crystal would decompose, in its place", "elemental S", "solid SnO₂ from the Materials Project", "solid Sn(SO₄)₂ from the Materials Project", "solid Sn₂OF₅ from the Materials Project"]}}, "structure": {"cell": {"a": 10.979, "c": 8.974}, "sites": [["Sn", "8e", 0.005, 0.1618, 0.1337], ["Sn", "8e", 0.0154, 0.2896, 0.757], ["S", "8e", 0.2072, 0.7925, 0.5078], ["O", "8e", 0.0169, 0.1266, 0.8881], ["O", "8e", 0.102, 0.8322, 0.5989], ["O", "8e", 0.1521, 0.321, 0.438], ["O", "8e", 0.1583, 0.7151, 0.0055], ["O", "8e", 0.1653, 0.1871, 0.65]], "relaxed_in": "r²SCAN", "starting_structure": "a calculated one from the Materials Project"}, "ground_state": {"method": "r²SCAN", "program": "our DFT code", "energy_above_hull_meV_per_atom": 164, "magnetic_order": "none"}, "notes_on_the_results": {"notes": ["Charges from +1 to −1 were calculated, in a supercell of 128 atoms whose images lie 14.2 Å apart. There, at one mean-value k-point, away from Γ, VASP relaxed 14 defect structures with PBEsol, and then, with r²SCAN, the best at each charge that the defect held. A relaxation stops, often at its first step in the second functional, once it is predicted to gain under 4 meV more in the first or 8 meV in the second, and that gain is counted. One that runs out of steps may have up to 50 meV left. The size correction (after Kumagai and Oba) uses a static permittivity of 15.7 to 17.3 by axis. Of three sites it is on the one that is lowest at a charge of +1, by 0.02 and 0.13 eV in PBEsol. Its other charges were started only there, and on another site its levels may differ. Of the five sites that O has, only three were calculated.", "Aligned by the mean electrostatic potential, HSE06's valence-band top lies 0.38 eV below r²SCAN's, and its conduction-band bottom 0.27 eV above r²SCAN's, whose gap is 3.94 eV with the supercell's settings. These values leave out spin–orbit coupling, which narrows the ground state's gap by 0.02 eV. Unless it is said below, a deep level stays put while those edges move, so its depth changes by that edge's shift.", "The level (+1/−1) takes more than one electron at once (negative U), and there the charge 0 lies 0.12 eV higher with its hole self-trapped (and its self-interaction taken out).", "At a charge of +1, it has 1 S at 1.61 Å, where O had 1 S at 1.47 Å. At a charge of −1, it has 1 Sn at 2.12 Å, where O had 1 S at 1.47 Å (of which 1 S is now 3.26 Å away), and lies 0.9 Å off the site, and one S atom has moved 1.2 Å away from the defect's site.", "These energies put the crystal 164 meV per atom above its competing phases of other formulas, so it is taken as level with them, which narrows the chemical potentials' range or fixes them.", "The following capture's numbers are only for information, and aren't settled, since one of its two states is never stable. At a charge of 0 the defect can capture an electron from the conduction-band bottom, which frees 3.03 eV. The atoms then move, by 6.2 amu^½ Å in mass-weighted distance, and give 1.55 eV to phonons, so the emission peaks at 1.47 eV. Of that relaxation, 0.34 eV is the correction for the cell's size, mostly for the ions' polarisation beyond it. The motion and its forces are only those within the cell. By the forces that set off that motion, the phonons' mean energy is 51 meV, and so the Huang–Rhys factor is 31. That makes the band 0.66 eV wide at half its height in the cold, and 0.76 eV at 300 K. The two states' parabolas cross 0.35 eV up, which is the classical barrier to capture without light. Any error in HSE06's gap passes into these energies. This capture is at the level (0/−1), 1.56 eV above the valence-band top and 3.03 eV below the conduction-band bottom. That isn't among the levels above, since the state at a charge of 0 misses being stable by 0.12 eV where it comes nearest. In that state the hole traps itself. 54% of its orbital is on one Sn, with 12% on one F and 17% in all on two O nearby. The Sn's 3 bonds to O, of 2.24 to 2.39 Å, shorten by between 0.12 and 0.15 Å. Farther out, one F at 2.69 Å moves most, by 0.70 Å inwards.", "With the Fermi level at the valence-band top, the formation energy is 1.27 eV at a charge of 0. By these runs that charge is never stable.", "F₂ and O₂ are taken as no richer than at 1000 K and 1 bar, and all else is at 0 K. With the Fermi level less than 0.53 eV above the valence-band top, or less than 1.76 eV below the conduction-band bottom, its energy is below zero, so it would form until it had pushed the Fermi level back. No growth is in equilibrium with so unstable a crystal. Its own atoms' chemical potentials are on average 0.16 eV higher than those that are used, and one element's may be many times that, which would shift the formation energies, but not the levels.", "Only the nearest neighbours are listed, so longer bonds may be left out. HSE06 often makes so wide a gap too narrow, by a few tenths of an eV or, in the widest, by over 2 eV, so levels may lie further from one edge or both than is given, and one just inside the true gap may be missed. The edges' error also passes into the formation energies of charged states, and of those with a shallow or localised carrier.", "The remaining notes are on the crystal's structure and ground state.", "Learned potentials relaxed some other structures of this formula and put them higher, and DFT didn't calculate them, so one may still be lower."], "on_the_method": {"known_error": "Twenty donors' levels were 0.15 eV from measured ones on average, but the seven deeper than 0.1 eV were 0.4 off and the worst 1.4; formation energies were 0.5 eV off for Schottky and Frenkel pairs, nearly all in halides, and a like calculation of neutral oxygen vacancies was 0.8 eV off."}}, "run_times": {"this_property": ["Our DFT code, r²SCAN single point, 2 runs (64 atoms): 30 s (3×3×3 k-mesh) and 2.2 min (54 k-points) on 4 vCPUs (Intel Xeon).", "Our DFT code, HSE06 single point (64 atoms, 4 k-points): 5.3 min on 32 vCPUs (Intel Xeon).", "Our DFT code, r²SCAN single point with band energies (64 atoms, 16 k-points, bands at 4 k-points): 25 s on 16 vCPUs (Intel Xeon).", "Our DFT code, r²SCAN DFPT Γ-point phonons, permittivity and Born charges with their ground state (64 atoms, 3×3×3 k-mesh, further k-points of its own for the field's response): 9.2 min on 16 vCPUs (AMD EPYC).", "pydefect, finite-size charge corrections, 17 runs: 2 to 3 s each on 4 vCPUs (AMD EPYC), summing to 36 s.", "Its runs, timed or not, include those on the perfect crystal, and any on an element, but not those behind its hull of competing phases."]}}